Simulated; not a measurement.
{"formula": "Fr2NaMoBr6", "space_group": "Fm-3m", "property": "magnetocrystalline anisotropy and orbital moments", "method": {"name": "r²SCAN with spin–orbit coupling, in the projected form, by second variation", "program": "dft", "known_error": "On insulators with first-row d³ or high-spin d⁵ ions in our tests, it missed the measured anisotropy by up to 0.35 meV per magnetic atom. On eight of those in the DFT code, second variation missed by up to 0.13 meV, which was half of that crystal's measured value, and gave the wrong sign for one with a tiny anisotropy. r²SCAN has no unique form for spins that can tilt. On 60 random magnets with small cells, in the DFT code but with older PAW data and coarser k-meshes, the spin–orbit part in its multicollinear form, which we trust less, differed from the projected form's by a median of 21%, and had the other sign for 6. In the projected form, second variation came within 10% of self-consistent runs for 56 of the 58 of those that had both."}, "notes": ["Spin–orbit coupling is added to the collinear state by second variation. In r²SCAN the spin moments within atomic spheres are Mo ±2.22 μB. This calculation leaves out the U, so its moments and gap differ from the ground state's. Without spin–orbit coupling, and on a rough k-mesh, the gap is about 2.4 eV.", "With so heavy an element, second variation can be a third off a self-consistent result.", "With 4d and 5d ions we have set three insulators against measurements, whose sizes are uncertain by a factor of two or three. For SrRu₂O₆ and NaOsO₃ r²SCAN gave the measured easy axis, but a smaller size, by up to about five times, or fifteen with canting left out. For (NH₄)₂ReF₆, with rubidium standing in for its ammonium, it gave about twice the size that a powder's susceptibility suggests, and the other sign.", "The anisotropy is for 0 K, and includes the dipolar energy. We haven't tested the orbital moments against measurements.", "The remaining notes are on the crystal's structure and ground state.", "Nearly all the compounds of Fr from which the hull is built are copies of like elements' compounds, so a missing competing phase is likelier than usual.", "r²SCAN+U+rVV10 can choose the wrong magnetic order, or give one to a crystal that really has none."], "caution": "The crystal's structure or ground state is in some doubt; see the notes after the results.", "values": {"anisotropy_constant_MJ_per_m3": 0.0017, "anisotropy_energy_meV_per_magnetic_atom": 0.0035, "easy_axis": "c", "direction_is_clear_of_the_known_error": false, "orbital_moments_μB": {"spins along c": {"Mo": -0.018}, "spins along a": {"Mo": -0.018}}}, "structure": {"cell": {"a": 10.996}, "sites": [["Fr", "8c", 0.25, 0.25, 0.25], ["Na", "4a", 0, 0, 0], ["Mo", "4b", 0.5, 0.5, 0.5], ["Br", "24e", 0.2615, 0, 0]], "relaxed_in": "r²SCAN+U+rVV10 (U = 2.7 eV on Mo)", "starting_structure": "a guess, made by putting other elements into another crystal's structure, with its cell estimated from like compounds, by learned potentials and a fit to DFT's volumes"}, "ground_state": {"method": "r²SCAN+U+rVV10", "program": "dft", "energy_above_hull_meV_per_atom": 0, "magnetic_order": "antiferromagnetic"}, "notes_on_the_results": {"notes": ["In the calculated order, spins are opposed in 2/3 of the Mo–Mo pairs at 7.78 Å and in none at 11.00 Å. The real crystal's pattern can be another.", "The easy axis comes out as c. Spins at right angles to it, along a, cost 0.0035 meV per magnetic atom more, so K = 0.0017 MJ/m³, to within about 0.0007 from the k-points and their smearing. K is less than semilocal functionals usually miss by in an insulator, so which direction is easier isn't settled. The order has less symmetry than the crystal, and this is for the domain whose spins are reversed by the shortest step along [011] and kept by that along [110].", "In meV per magnetic atom, the energy along a less that along c is made of +0.0083 from spin–orbit coupling in second variation and −0.0047 from the dipolar fields between the atoms (without a sample's shape). Half the change in each element's spin–orbit energy is Fr +0.0048, Na +0.0000, Mo +0.0085, Br −0.0051. That splits what two elements cause together equally between them, and would add up to the first part if second order were exact.", "Orbital moments are means over a site's atoms, projected on orthogonalised (Löwdin) atomic orbitals, in second variation, and positive where parallel to the atom's spin.", "The dipolar part is summed over the spin density of the run without spin–orbit coupling. It leaves out each atom's field on itself, taking an atom to be all the points that lie nearest to it. With touching spheres as the atoms, it would be −0.0048 meV per magnetic atom, in place of −0.0047.", "In its projected form, r²SCAN sees the spin density only along the direction that is being tested, so a tilt of the spins away from that direction has no exchange field.", "The finest k-mesh has 216 points, with a smearing of 0.05 eV. The directions are compared by their free energies at that smearing. The PAW data and the cutoff, of 495 eV, are the defaults of the DFT code.", "The remaining notes are on the crystal's structure and ground state.", "The gap in r²SCAN+U+rVV10 may be too narrow, but a U on Mo or W can also open a gap in a crystal that is really a metal."]}, "run_times": {"this_property": ["r²SCAN single point (20 atoms, 3×3×3 k-mesh, spin-polarised): 10 s on 8 vCPUs (Intel Xeon).", "NumPy and SciPy, dipolar sum over the spin density: 11 s on 8 vCPUs (Intel Xeon).", "r²SCAN single point with force-theorem magnetic anisotropy, continued from the converged state (20 atoms, 3×3×3 k-mesh, 6×6×6 k-mesh for the non-self-consistent bands, spin-polarised): 90 s on 8 vCPUs (Intel Xeon).", "Together these used 15 vCPU-minutes."]}}